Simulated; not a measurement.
{"material": "amorphous SiO₂/largely crystalline HfO₂ with an oxide layer of 50% Ce and 50% Zr", "family": "dipole layers between amorphous silica and largely crystalline hafnia", "design": {"dopant": "Ce", "codopant": "Zr", "share": 50}, "added_cations_1e14_per_cm2": {"Ce": 3.63, "Zr": 3.63}, "method": "Learned potentials made this structure. NEP89 quenched the two films, and PET-MAD relaxed them, and then, with every mass set to 25 u, melted the middle of the stack at 5000 K, held it at 3200 K for 4.5 ps, cooled it to 1400 K in 9 ps and then to 100 K, and relaxed it. r²SCAN at 500 eV (PAW, Γ point, dipole correction) then relaxed it for up to 12 steps, towards 0.12 eV/Å. Atoms tagged 0 stayed where the potentials put them, and those tagged 2 moved as one body. The undoped stacks' and crystalline oxides' values were calculated beforehand in the DFT code, with the same PAW files. A threshold shift is the vacuum step of a blank, which is the same stack with a layer of HfO₂, less this stack's.", "check_against_measurements": "This method missed its check: for six elements, differences between mean shifts were 0.32 V off, where 0.25 was allowed and predicting no change gives 0.44. That supports a large change's direction, and not its size. The other quantities are unchecked. No measured shift was compared for Ce. No measured shift was compared for Zr.", "limits": "There is no silicon channel, gate metal or fixed charge, and the layer was put at the interface by hand. The potentials have no explicit long-range electrostatics. PET-MAD's energies favour large dipoles more than r²SCAN's do, so it probably exaggerates differences between layers. The slab's free faces can set its gap. The melt's height is fixed by an assumed volume for each oxide, which the added thickness mostly repeats.", "note": "This is one small glass. Its step scatters from glass to glass by 0.6 to 1.2 V, depending on the layer, so only the mean of many is a prediction. A state's shares are as the DFT code divides it among the atoms, and another division would give other shares.", "zero_of_the_shifts": "The blank only adds HfO₂ to HfO₂, which should shift nothing, yet its vacuum step lies 0.26 ± 0.05 V from that of the stack with no layer, for an unknown cause. So the zero of these shifts is unsure by about that much, and those from the blank were mostly more negative than the measured ones.", "threshold_shift_of_all_cells_V": {"mean": -0.404, "standard_error": 0.06, "cells": 124, "mean_from_the_stack_with_no_layer": -0.144}, "r2SCAN": {"vacuum_step_hafnia_less_silica_eV": -1.462, "slab_gap_eV": 1.319, "highest_filled_state_shares": {"O": 0.95, "Si": 0.0, "Hf": 0.05, "Zr": 0.0, "Ce": 0.0}, "lowest_empty_state_shares": {"O": 0.04, "Si": 0.0, "Hf": 0.0, "Zr": 0.0, "Ce": 0.96}, "threshold_shift_V": -0.097, "largest_force_left_eV_per_angstrom": 0.059, "dopants": {"Ce": {"effective_coordination_number": 4.98, "oxygen_bond_angstrom": 2.229, "share_of_its_oxygens_on_Si": 0.61, "share_of_its_oxygens_on_Hf": 0.22}, "Zr": {"effective_coordination_number": 5.67, "oxygen_bond_angstrom": 2.105, "share_of_its_oxygens_on_Si": 0.25, "share_of_its_oxygens_on_Hf": 0.65}}, "Si_O_Si_bridges": 38, "oxygens_on_one_Si": 20, "O_O_bonds": 0}, "structure_from_the_learned_potentials": {"cell_angstrom": [10.5, 10.5, 29.0], "elements": "O O Si O O O O Si Si O O Si O O O Si O O Si Si Si O O Si O O O Si O O Si Si O O O O O Si Si O O O Si Si O O Si O O Si O O O O O O O O O Si O Si Si O O O O Si Si O O Si O Hf O Hf O Hf Hf O O Hf Hf O O O O Hf O O O O O O O Hf O Hf O Hf O Hf O O Hf O O Hf O O O Hf O Hf O O O O O Hf O O O Hf O O O O Hf Hf O Hf Hf Hf O O O Hf O O O O O Hf O Zr Ce O O O Zr Zr O O O O O O O O Zr Ce Ce O O O O Ce", "tags": "011101000101001110010010000011001100010010101110111010100001101011110111112211121121222211222112111112122111222222221111121112121221121222211222111111111111111111111111", "positions_angstrom": [[2.293, 9.936, 6.996], [7.734, 0.644, 9.901], [10.372, 2.309, 15.621], [2.724, 5.252, 10.616], [10.026, 10.475, 7.201], [9.693, 8.705, 11.238], [7.614, 9.796, 5.892], [3.198, 8.731, 6.402], [0.568, 2.601, 8.469], [1.605, 9.881, 11.745], [9.346, 1.275, 5.104], [4.157, 9.777, 15.661], [1.461, 1.271, 8.477], [9.196, 4.045, 5.236], [5.713, 2.738, 11.571], [6.665, 6.057, 9.57], [8.864, 6.611, 12.341], [6.15, 9.936, 8.048], [1.002, 10.329, 7.896], [6.974, 3.696, 11.387], [3.392, 6.002, 7.278], [3.493, 7.612, 7.554], [7.096, 4.682, 12.668], [0.441, 7.893, 5.601], [5.853, 1.203, 6.086], [0.282, 7.858, 7.243], [1.754, 5.787, 7.344], [6.083, 5.442, 6.543], [7.979, 7.053, 9.795], [5.068, 0.509, 10.347], [0.398, 6.431, 8.053], [9.341, 2.633, 6.025], [7.062, 4.504, 9.968], [3.653, 2.779, 10.047], [2.081, 8.043, 5.329], [0.166, 2.857, 6.927], [4.703, 9.292, 5.92], [2.985, 4.12, 9.491], [6.062, 10.117, 6.431], [10.09, 9.16, 5.02], [3.278, 0.659, 15.708], [6.029, 2.026, 8.547], [3.153, 4.114, 17.693], [9.2, 10.286, 5.796], [0.742, 9.491, 9.272], [1.467, 3.776, 9.039], [0.322, 9.81, 10.798], [9.614, 5.577, 7.458], [10.055, 0.725, 11.093], [4.449, 1.839, 11.104], [9.675, 2.488, 9.282], [6.267, 6.156, 7.986], [6.965, 7.351, 14.732], [4.55, 5.86, 6.077], [3.549, 1.425, 12.364], [10.116, 6.56, 5.089], [7.469, 5.895, 5.77], [5.995, 3.833, 6.547], [8.076, 2.392, 7.005], [6.245, 0.573, 9.235], [3.968, 6.42, 13.635], [9.087, 5.544, 5.881], [8.92, 1.64, 10.42], [3.85, 4.76, 8.247], [1.586, 7.01, 12.123], [1.579, 4.376, 18.202], [5.579, 6.484, 10.687], [1.272, 5.868, 11.037], [6.465, 2.39, 7.029], [8.331, 2.74, 11.495], [0.528, 6.453, 9.66], [8.394, 7.725, 11.206], [6.099, 1.948, 20.28], [7.808, 1.135, 19.748], [4.669, 0.522, 21.97], [8.161, 1.784, 23.549], [8.623, 10.013, 14.796], [7.588, 3.508, 16.841], [4.18, 1.52, 20.003], [6.407, 2.935, 23.978], [0.16, 3.89, 15.254], [5.576, 9.198, 18.621], [9.908, 4.369, 22.447], [1.968, 1.963, 19.489], [4.669, 5.772, 21.965], [9.914, 0.493, 23.924], [1.158, 0.527, 21.966], [4.663, 7.031, 23.547], [10.08, 4.598, 20.281], [5.318, 7.464, 19.371], [9.917, 8.184, 23.976], [8.165, 8.5, 22.163], [4.666, 8.498, 22.158], [6.868, 5.239, 17.786], [6.662, 9.864, 20.118], [4.662, 1.784, 23.549], [6.901, 8.721, 17.225], [4.661, 5.7, 19.771], [9.344, 7.521, 16.44], [4.682, 1.961, 16.701], [0.544, 6.817, 18.344], [1.159, 1.784, 23.548], [7.204, 8.416, 12.051], [1.158, 3.251, 22.157], [1.161, 7.035, 23.543], [2.719, 7.167, 19.716], [8.34, 5.138, 15.541], [2.399, 7.766, 17.815], [6.418, 0.494, 23.921], [4.661, 3.246, 22.155], [2.911, 5.742, 23.909], [9.914, 9.621, 22.45], [8.157, 5.777, 21.966], [2.91, 4.365, 22.444], [8.159, 3.25, 22.159], [1.153, 5.775, 21.963], [3.029, 10.134, 20.363], [9.934, 1.444, 19.965], [4.536, 0.511, 18.358], [7.456, 6.786, 16.551], [1.902, 6.796, 16.099], [2.912, 8.182, 23.975], [2.968, 4.612, 20.395], [1.168, 0.182, 19.835], [8.295, 3.042, 18.931], [6.412, 5.742, 23.922], [8.393, 7.045, 19.009], [6.412, 8.184, 23.98], [1.362, 5.715, 19.905], [6.417, 9.617, 22.452], [8.169, 0.526, 21.968], [0.03, 2.957, 18.803], [8.151, 5.138, 19.515], [6.41, 4.369, 22.449], [5.622, 0.029, 15.741], [9.909, 2.936, 23.976], [2.912, 0.492, 23.917], [8.163, 7.032, 23.551], [2.91, 2.933, 23.974], [3.776, 5.618, 17.879], [10.051, 9.335, 20.312], [1.164, 8.501, 22.153], [9.908, 5.743, 23.919], [2.915, 9.617, 22.45], [8.721, 10.345, 18.081], [2.159, 7.304, 14.017], [2.106, 0.36, 13.554], [8.715, 2.116, 15.733], [9.51, 4.605, 17.739], [0.902, 8.943, 14.192], [9.63, 8.537, 18.541], [7.63, 0.159, 16.38], [0.108, 6.323, 14.331], [3.186, 3.325, 16.316], [1.175, 9.348, 18.182], [4.226, 3.146, 18.548], [6.782, 1.59, 17.585], [0.325, 4.739, 11.766], [5.928, 3.22, 15.849], [4.001, 8.786, 16.987], [0.061, 5.696, 16.367], [9.386, 4.691, 13.296], [9.311, 8.291, 14.024], [0.497, 1.463, 14.41], [6.35, 4.753, 20.334], [0.34, 1.978, 17.128], [3.606, 9.002, 14.347], [5.802, 6.779, 12.86]]}, "structure_after_r2SCAN": {"cell_angstrom": [10.5, 10.5, 29.0], "elements": "O O Si O O O O Si Si O O Si O O O Si O O Si Si Si O O Si O O O Si O O Si Si O O O O O Si Si O O O Si Si O O Si O O Si O O O O O O O O O Si O Si Si O O O O Si Si O O Si O Hf O Hf O Hf Hf O O Hf Hf O O O O Hf O O O O O O O Hf O Hf O Hf O Hf O O Hf O O Hf O O O Hf O Hf O O O O O Hf O O O Hf O O O O Hf Hf O Hf Hf Hf O O O Hf O O O O O Hf O Zr Ce O O O Zr Zr O O O O O O O O Zr Ce Ce O O O O Ce", "tags": "011101000101001110010010000011001100010010101110111010100001101011110111112211121121222211222112111112122111222222221111121112121221121222211222111111111111111111111111", "positions_angstrom": [[2.293, 9.936, 6.996], [7.753, 0.637, 9.886], [10.477, 2.348, 15.457], [2.753, 5.238, 10.601], [10.026, 10.475, 7.201], [9.754, 8.683, 11.219], [7.614, 9.796, 5.892], [3.198, 8.731, 6.402], [0.568, 2.601, 8.469], [1.671, 9.864, 11.668], [9.346, 1.275, 5.104], [4.276, 9.797, 15.461], [1.461, 1.271, 8.477], [9.196, 4.045, 5.236], [5.746, 2.777, 11.491], [6.731, 6.045, 9.537], [8.9, 6.595, 12.262], [6.15, 9.936, 8.048], [1.002, 10.329, 7.896], [7.027, 3.702, 11.335], [3.392, 6.002, 7.278], [3.493, 7.612, 7.554], [7.144, 4.694, 12.606], [0.441, 7.893, 5.601], [5.853, 1.203, 6.086], [0.282, 7.858, 7.243], [1.754, 5.787, 7.344], [6.083, 5.442, 6.543], [8.037, 7.055, 9.729], [5.095, 0.502, 10.349], [0.398, 6.431, 8.053], [9.341, 2.633, 6.025], [7.157, 4.498, 9.916], [3.651, 2.754, 10.008], [2.081, 8.043, 5.329], [0.166, 2.857, 6.927], [4.703, 9.292, 5.92], [2.99, 4.104, 9.475], [6.062, 10.117, 6.431], [10.09, 9.16, 5.02], [3.369, 0.658, 15.544], [6.029, 2.026, 8.547], [3.257, 4.156, 17.466], [9.2, 10.286, 5.796], [0.753, 9.467, 9.244], [1.467, 3.775, 9.037], [0.362, 9.798, 10.763], [9.614, 5.577, 7.458], [10.082, 0.702, 11.077], [4.489, 1.856, 11.063], [9.68, 2.481, 9.282], [6.267, 6.156, 7.986], [7.082, 7.362, 14.619], [4.55, 5.86, 6.077], [3.627, 1.478, 12.355], [10.116, 6.56, 5.089], [7.469, 5.895, 5.77], [5.995, 3.833, 6.547], [8.076, 2.392, 7.005], [6.26, 0.572, 9.227], [4.025, 6.394, 13.572], [9.087, 5.544, 5.881], [8.94, 1.619, 10.412], [3.85, 4.76, 8.247], [1.622, 7.048, 12.034], [1.678, 4.426, 17.958], [5.657, 6.453, 10.666], [1.303, 5.866, 10.999], [6.465, 2.39, 7.029], [8.362, 2.723, 11.487], [0.534, 6.456, 9.651], [8.443, 7.717, 11.143], [6.209, 2.007, 20.066], [7.907, 1.183, 19.533], [4.77, 0.587, 21.744], [8.262, 1.849, 23.323], [8.698, 10.048, 14.562], [7.676, 3.538, 16.671], [4.291, 1.58, 19.789], [6.508, 3.0, 23.752], [0.291, 3.922, 15.114], [5.705, 9.266, 18.378], [10.009, 4.435, 22.22], [2.053, 2.029, 19.278], [4.77, 5.837, 21.738], [10.016, 0.558, 23.697], [1.259, 0.592, 21.739], [4.764, 7.096, 23.32], [10.189, 4.644, 20.07], [5.414, 7.521, 19.071], [10.018, 8.25, 23.75], [8.266, 8.565, 21.936], [4.767, 8.564, 21.931], [6.956, 5.256, 17.593], [6.765, 9.914, 19.894], [4.763, 1.849, 23.323], [7.049, 8.79, 17.006], [4.755, 5.773, 19.56], [9.481, 7.562, 16.25], [4.776, 1.989, 16.494], [0.671, 6.866, 18.164], [1.26, 1.85, 23.322], [7.262, 8.434, 11.97], [1.259, 3.316, 21.93], [1.262, 7.1, 23.316], [2.855, 7.189, 19.539], [8.462, 5.174, 15.371], [2.534, 7.814, 17.646], [6.519, 0.559, 23.694], [4.762, 3.311, 21.928], [3.012, 5.807, 23.682], [10.015, 9.687, 22.223], [8.258, 5.842, 21.739], [3.011, 4.43, 22.218], [8.26, 3.316, 21.932], [1.254, 5.84, 21.736], [3.123, 10.193, 20.135], [10.027, 1.491, 19.757], [4.636, 0.56, 18.15], [7.594, 6.83, 16.442], [2.031, 6.826, 15.954], [3.013, 8.247, 23.748], [3.073, 4.64, 20.163], [1.272, 0.244, 19.608], [8.391, 3.094, 18.728], [6.513, 5.807, 23.696], [8.494, 7.075, 18.721], [6.513, 8.249, 23.753], [1.472, 5.753, 19.697], [6.518, 9.682, 22.226], [8.27, 0.592, 21.741], [0.137, 3.005, 18.61], [8.258, 5.184, 19.319], [6.511, 4.434, 22.222], [5.732, 0.053, 15.525], [10.01, 3.001, 23.75], [3.013, 0.558, 23.69], [8.264, 7.097, 23.324], [3.012, 2.999, 23.748], [3.881, 5.655, 17.664], [10.151, 9.381, 20.081], [1.265, 8.567, 21.926], [10.009, 5.808, 23.692], [3.016, 9.683, 22.223], [8.863, 10.396, 17.837], [2.269, 7.309, 13.899], [2.174, 0.373, 13.463], [8.824, 2.18, 15.547], [9.608, 4.657, 17.558], [0.997, 8.966, 14.149], [9.759, 8.596, 18.308], [7.75, 0.216, 16.154], [0.219, 6.342, 14.2], [3.302, 3.37, 16.085], [1.29, 9.382, 17.969], [4.324, 3.179, 18.317], [6.888, 1.601, 17.402], [0.376, 4.727, 11.72], [6.059, 3.197, 15.629], [4.124, 8.814, 16.785], [0.21, 5.729, 16.217], [9.423, 4.675, 13.238], [9.439, 8.297, 13.897], [0.541, 1.514, 14.218], [6.446, 4.831, 20.119], [0.448, 1.991, 16.951], [3.729, 9.016, 14.154], [5.892, 6.791, 12.81]]}, "run_times": ["melt and quench of 2 cells with the learned potential PET-MAD, 64 runs (168 atoms): 3,961 to 6,236 s each on 4 vCPUs (AMD EPYC, Intel Xeon).", "r²SCAN relaxation, 126 runs (168 atoms): 419 to 7,261 s each on 16 vCPUs (AMD EPYC, Intel Xeon).", "HSE06 single point, 4 runs (168 atoms): 572 to 2,660 s each on 16 vCPUs (AMD EPYC, Intel Xeon).", "r²SCAN relaxation, with no result as it passed its time limit: 21,604 s on 16 vCPUs (AMD EPYC)."]}